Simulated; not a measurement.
{"formula": "SrRh2SnAs", "space_group": "P4/nmm", "property": "relaxed structure and formation energy", "method": {"name": "r²SCAN", "program": "dft", "known_error": "On compounds other than oxides and halides in our tests, it missed measured formation enthalpies by 0.06 eV per atom and volumes by 1.6% on average. Its competing phases and elements may have used any of our builds. Put on one zero, their energies agreed within 0.13 meV per atom in nine of ten, but about one magnetic run in fifty ended in another state."}, "notes": ["A learned potential took the relaxation's first steps, and DFT finished it. No distortion of lower symmetry was looked for, except any that an order of spins or orbitals brings, so the crystal may be unstable against one.", "The values with spin–orbit coupling rest on a further run, with no atom moved. All the others leave it out.", "The hull is built from a list of measured and predicted phases of these elements, in the same method. Most of those were relaxed by a learned potential and then loosely by DFT, which in a few left the potential's cell as it was.", "In our tests the cohesive energies of 22 transition metals missed by 0.4 eV per atom on average, and a compound carries its elements' errors in proportion.", "The states at the Fermi level are averaged over about 0.1 eV.", "A label such as Rh1 counts that element's sites, in the structure's order.", "Our list of phases has no other structure of this formula, so none was compared.", "r²SCAN puts grey tin, the reference for Sn, about 0.1 eV per atom too far below white tin, the metal (against the real difference in Mehl et al., arXiv:2010.07168). So a metal's formation energy can be about 0.1 eV too high for each Sn atom, as our fit to measured intermetallics also finds, with a wide scatter. That changes its energy above the hull only where elemental Sn is a competing phase."], "values": {"formation_energy_eV_per_atom": -0.772, "energy_above_hull_meV_per_atom": 23, "cohesive_energy_eV_per_atom": 4.53, "band_gap_eV": 0.0, "states_at_fermi_level_per_eV_per_atom": 0.67, "unenhanced_sommerfeld_coefficient_mJ_per_K2_per_mol_of_atoms": 1.57, "density_g_per_cm3": 8.06, "volume_Å3_per_atom": 20.07, "magnetic_order": "none", "formation_energy_with_spin_orbit_eV_per_atom": -0.769, "band_gap_with_spin_orbit_eV": 0.0, "states_at_fermi_level_with_spin_orbit_per_eV_per_atom": 0.65, "dimensions_of_bonding": 3, "is_polar": false, "nearest_neighbours_Å": {"Rh–As": 2.45, "Rh–Sn": 2.69, "Sr–Rh": 3.29}, "neighbours": {"Sr": "8 Rh (4 at 3.29 and 4 at 3.35 Å), 4 As at 3.29 Å and 4 Sn at 3.55 Å [1 more As at 3.88 Å]", "Rh1": "4 As at 2.53 Å, 4 Rh at 3.05 Å and 4 Sr at 3.35 Å [RhAs₄ tetrahedron, angles 106 to 117°]", "Rh2": "1 As at 2.45 Å, 4 Sn at 2.69 Å and 4 Sr at 3.29 Å", "Sn": "4 Rh at 2.69 Å, 4 Sn at 3.05 Å and 4 Sr at 3.55 Å [distorted cuboctahedron]", "As": "5 Rh (1 at 2.45 and 4 at 2.53 Å) and 4 Sr at 3.29 Å"}, "lowest_mixture_of_other_formulas": [{"formula": "SrRhAs", "space_group": "P2_13", "share_of_atoms": 0.6, "formation_energy_eV_per_atom": -0.998, "structure_is_from": "OQMD"}, {"formula": "RhSn", "space_group": "Pnma", "share_of_atoms": 0.4, "formation_energy_eV_per_atom": -0.488, "structure_is_by_analogy": true}], "energy_above_that_mixture_meV_per_atom": 23}, "structure": {"origin_choice": 2, "cell": {"a": 4.32, "c": 10.751}, "sites": [["Sr", "2c", 0.25, 0.25, 0.2376], ["Rh", "2a", 0.75, 0.25, 0], ["Rh", "2c", 0.25, 0.25, 0.6487], ["Sn", "2b", 0.75, 0.25, 0.5], ["As", "2c", 0.25, 0.25, 0.877]], "relaxed_in": "r²SCAN", "before_relaxation": {"source": "a calculated one from the Open Quantum Materials Database", "space_group": "P4/nmm", "origin_choice": 2, "cell": {"a": 4.359, "c": 10.803}, "sites": [["Sr", "2c", 0.25, 0.25, 0.2388], ["Rh", "2a", 0.75, 0.25, 0], ["Rh", "2c", 0.25, 0.25, 0.6492], ["Sn", "2b", 0.75, 0.25, 0.5], ["As", "2c", 0.25, 0.25, 0.878]]}}, "notes_on_the_results": {"notes": ["Through its 4 As, Sr shares edges with 4 Sr and 4 Rh, and corners with 4 Sr (Sr–As–Sr 136°) and 12 Rh. Through its 4 As, Rh1 shares edges with 4 Sr and 4 Rh, and corners with 8 Sr and 8 Rh (Rh–As–Rh 117 to 121°). Through its 1 As, Rh2 shares corners with 4 Sr and 4 Rh (Rh–As–Rh 121°). That count leaves out Sn.", "The formation energy is relative to fcc Sr (ferromagnetic in r²SCAN, unlike the real metal; the moments lower that metal by about 8 meV per Sr atom), fcc Rh, grey Sn and black As (not its usual form).", "The RhSn in the mixture lies 27 meV per atom below a measured form, which is in space group P2_13 (COD 1538742).", "No lower state came from starting with parallel or opposed spins. The first, coarse run had moments, which died in the relaxation."]}, "run_times": {"relaxation_and_ground_state": ["The learned potential PET-MAD, first guess at the structure, which DFT may not use (10 atoms): 12 s on 4 vCPUs (Intel Xeon).", "r²SCAN single point, 9 runs (10 atoms): from 8 s (192 k-points, light settings) to 24 s (192 k-points, spin-polarised, light settings) on 4 vCPUs (AMD EPYC), summing to 2.5 min.", "r²SCAN single point, 3 runs (20 atoms, spin-polarised, light settings): from 17 s (98 k-points) to 26 s (96 k-points) on 16 vCPUs (AMD EPYC), summing to 63 s.", "r²SCAN relaxation, 3 runs (10 atoms): from 9 s (432 k-points, 4 steps) to 23 s (196 k-points, spin-polarised, 6 steps) on 16 vCPUs (AMD EPYC), summing to 51 s.", "r²SCAN single point with band energies (10 atoms, 256 k-points, bands at 121 k-points): 11 s on 16 vCPUs (AMD EPYC).", "r²SCAN single point with density of states (10 atoms, 147 k-points, 1,176-point k-mesh for the density of states): 11 s on 16 vCPUs (AMD EPYC).", "r²SCAN+SOC single point with density of states (10 atoms, 147 k-points, 1,176-point k-mesh for the density of states): 33 s on 16 vCPUs (AMD EPYC).", "Together these used 56 vCPU-minutes."]}}